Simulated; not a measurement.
{"formula": "TlHgGaF6", "space_group": "P312", "property": "orbital make-up of the electronic states", "method": {"name": "r²SCAN, with Löwdin's projections of the states", "program": "our DFT code", "known_error": "In our tests on 61 crystals, our DFT code and VASP agreed within 0.05 eV on a centre and 1 point on a share nine times in ten, but another choice of orbitals often changes a share by 10 to 60% of itself, and typically moves a centre by 0.1 eV, or by 0.3 for an early metal's d and 0.7 for a metal's p."}, "notes": ["Our DFT code projects the states on free atoms' orbitals, made orthogonal by Löwdin's method, and our own script averages over energy, so counts and shares are approximate.", "A shell's centre is the mean energy of the middle 80% of its filled states, over all its element's atoms, and its marks are the means around their 10% and 90% points. Its count includes its share of the bonds, so a formally empty shell has one too.", "What a shell has below the lowest energy that is counted, as in the 2s bands of N, O and F, is left out, so its count can be short.", "Energies are from the valence-band top, and states are counted down to −12 eV, or −17 for Tl 6s, Hg 5d and Ga 4s. A shell may have gaps between its marks, so its centre is a mean and needn't be a level. Weight in a distant band can pull a mark far out, and the centre too.", "The shares of the highest filled and the lowest empty state are means over any states that are degenerate with them. Those within 0.3 eV can differ, since a flatter band nearby can outweigh that state.", "These states are calculated without spin–orbit coupling, which would split Hg 5d and Tl 6p.", "The remaining notes are on the crystal's structure and ground state.", "Without spin–orbit coupling, the gap in r²SCAN of a halide of Tl or Pb is typically about 10% too narrow."], "caution": "Some of these results are doubtful; see the notes after them.", "structure": {"cell": {"a": 5.726, "c": 5.65}, "sites": [["Tl", "1a", 0, 0, 0], ["Hg", "1d", "1/3", "2/3", 0.5], ["Ga", "1f", "2/3", "1/3", 0.5], ["F", "6l", 0.4016, 0.0525, 0.6914]], "relaxed_in": "r²SCAN", "starting_structure": "a calculated one from the Alexandria database"}, "values": {"filled_shells": {"Tl 6s": {"electrons_per_atom": 1.9, "centre_eV": -1.46, "lower_mark_eV": -4.3, "upper_mark_eV": -0.2}, "Tl 6p": {"electrons_per_atom": 0.3, "centre_eV": -3.04, "lower_mark_eV": -5.0, "upper_mark_eV": -1.9}, "Hg 5d": {"electrons_per_atom": 9.9, "centre_eV": -4.3, "lower_mark_eV": -5.4, "upper_mark_eV": -1.5}, "Ga 4s": {"electrons_per_atom": 0.4, "centre_eV": -6.18, "lower_mark_eV": -6.3, "upper_mark_eV": -5.0}, "Ga 4p": {"electrons_per_atom": 0.6, "centre_eV": -4.05, "lower_mark_eV": -5.4, "upper_mark_eV": -2.0}, "F 2p": {"electrons_per_atom": 5.6, "centre_eV": -2.95, "lower_mark_eV": -5.2, "upper_mark_eV": -1.5}}, "shares_within_0.3_eV_of_the_valence_band_top_percent": {"Tl 6s": 54, "F 2p": 40, "Hg 5d": 3, "Ga 4p": 1, "the rest": 1}, "shares_within_0.3_eV_of_the_conduction_band_bottom_percent": {"F 2p": 18, "Tl 6p": 16, "Ga 4s": 4, "Tl 6s": 1, "the rest": 60}, "shares_of_the_highest_filled_state_percent": {"Tl 6s": 53, "F 2p": 43, "Hg 5d": 3, "the rest": 1}, "shares_of_the_lowest_empty_state_percent": {"Tl 6p": 20, "F 2p": 16, "Ga 4s": 5, "the rest": 59}}, "ground_state": {"method": "r²SCAN", "program": "our DFT code", "energy_above_hull_meV_per_atom": 36, "magnetic_order": "none"}, "notes_on_the_results": {"notes": ["The rest of the states lies in shells that aren't named, such as most elements' outer s, or in no orbital, as between the atoms. At the conduction-band bottom it is so large that the named shells are a poor description. Most metals' empty p shells aren't projected on, so their neighbours' counts and shares take in part of that weight."]}, "run_times": {"this_property": ["Our DFT code, r²SCAN single point with density of states (9 atoms, 5×5×5 k-mesh, 1,210-point k-mesh for the density of states): 22 s on 16 vCPUs (Intel Xeon)."]}}